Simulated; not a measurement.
{"formula": "Sc7Ga3N2", "space_group": "Cmmm", "property": "surface energy and work function", "of": {"face": "(0 1 0)", "termination": "Sc, with Ga at 0.17 Å beneath it as cut"}, "method": {"name": "r²SCAN on a slab", "program": "dft", "known_error": "In our r²SCAN tests, work functions were 0.2 eV too low on average and up to 0.7 (37 faces of 16 crystals), and five elements' mean surface energies within 21% of measurement; compounds' are untested."}, "notes": ["The surface stress is rough: in our test on one face of a metal, it went from 0.8 to 1.9 N/m with the mesh and the thickness.", "The cut breaks 21.3 Sc–Ga (3.16 Å), 10.7 Ga–Ga (3.31 Å) and 10.7 Sc–Sc (3.07 Å) bonds per nm², for the two new faces together.", "The slab is bare and stoichiometric. A learned potential (PET-OMat) chose its cut and starting positions, from which r²SCAN relaxed it. A reconstruction may have been missed, and no other thickness was tried."], "values": {"surface_energy_J_per_m2": 0.84, "work_function_eV": 3.32, "tensile_surface_stress_averaged_over_directions_N_per_m": 0.7, "outer_atoms_move_out_from_slab_middle_A": {"Sc": -0.01}}, "structure": {"cell": {"a": 4.383, "b": 21.988, "c": 4.283}, "sites": [["Sc", "2a", 0, 0, 0], ["Sc", "4i", 0, 0.2011, 0], ["Sc", "4i", 0, 0.3966, 0], ["Sc", "4j", 0, 0.0974, 0.5], ["Ga", "2c", 0.5, 0, 0.5], ["Ga", "4j", 0, 0.3065, 0.5], ["N", "4i", 0, 0.0996, 0]], "relaxed_in": "r²SCAN", "starting_structure": "a guess, made by putting other elements into a known structure and scaling its cell", "slab": {"atoms": 12, "thickness_A": 11.0, "surface_cell": {"a": 4.28, "b": 4.38, "gamma": 90.0}}}, "ground_state": {"method": "r²SCAN", "program": "dft", "energy_above_hull_meV_per_atom": 53, "magnetic_order": "none"}, "run_times": {"this_property": ["The learned potential PET-OMat, first guess at the structure, which DFT may not use (12 atoms): 10 s on 4 vCPUs (Intel Xeon).", "The learned potential PET-OMat, screening and relaxations of candidate slabs, 3 runs (at most 112 atoms): from 25 s (1 face) to 3.0 min (15 faces) on 16 vCPUs (AMD EPYC), summing to 4.4 min.", "r²SCAN relaxation in a fixed cell, 5 runs (cell with vacuum): from 30 s (12 atoms, 81 k-points, 4 steps) to 46 min (72 atoms, 20 k-points, 7 steps) on 16 vCPUs (Intel Xeon), summing to 93 min.", "r²SCAN single point (12 atoms, 169 k-points, cell with vacuum): 51 s on 4 vCPUs (Intel Xeon).", "r²SCAN single point, 8 runs: from 22 s (12 atoms, 1,014 k-points) to 13 min (72 atoms, 35 k-points, cell with vacuum) on 16 vCPUs, summing to 25 min.", "Together these used 33 vCPU-hours.", "These runs were for 5 cuts of its faces together."]}}